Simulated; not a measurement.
{"material": "amorphous Hf₅₈Y₃₃Si₉ oxynitride with 22% N", "nominal_atomic_percent": {"Hf": 21.86, "N": 13.71, "O": 48.6, "Si": 3.39, "Y": 12.44}, "how_its_cells_were_made": "The learned potential PET-MAD-S 1.6 cooled 6 melts of about 100 atoms (starting temperature 4300 to 4500 K) at 95 to 99 K/ps, with its pressure corrected to DFT's, to 45% of their starting temperature, and then to 300 K in a few ps. VASP, in r²SCAN+rVV10 without spin, then relaxed each glass's atoms and volume at 0 K. Springs kept the hot anions from pairing. So fast a quench leaves more disorder than a real glass has, and the composition may really crystallise or unmix.", "cell": "Number 4 of 6. One cell's values scatter about the glass's.", "atoms_in_the_cell": {"Hf": 22, "N": 14, "O": 49, "Si": 4, "Y": 12}, "structure": {"method": "A learned potential's quench, last relaxed in r²SCAN+rVV10 by our DFT code.", "cubic_cell_side_angstrom": 11.048, "positions_angstrom": {"Hf": [[1.43, 5.8, 3.66], [8.74, 2.54, 7.13], [9.79, 3.93, 9.76], [4.19, 6.29, 5.06], [5.29, 7.61, 9.27], [10.84, 6.64, 7.09], [7.43, 5.33, 6.48], [5.67, 2.13, 6.3], [5.92, 7.56, 1.92], [3.22, 8.66, 0.47], [7.03, 1.73, 10.47], [8.44, 5.67, 1.05], [0.1, 1.47, 4.04], [1.52, 9.02, 4.79], [0.46, 3.74, 6.3], [10.38, 10.59, 6.62], [6.28, 10.9, 1.99], [0.83, 10.13, 1.9], [5.36, 4.14, 8.61], [8.56, 9.2, 0.39], [0.55, 6.82, 10.96], [3.2, 1.19, 1.73]], "N": [[11.0, 3.55, 3.7], [8.58, 4.1, 5.24], [3.63, 5.08, 9.44], [10.16, 4.2, 7.71], [6.86, 3.55, 7.31], [7.53, 8.84, 2.13], [8.6, 2.34, 9.41], [7.49, 1.37, 5.83], [1.1, 1.19, 2.23], [9.42, 0.38, 3.97], [3.14, 4.84, 4.14], [6.47, 5.44, 1.75], [10.99, 5.67, 5.16], [2.46, 7.27, 4.53]], "O": [[4.4, 2.42, 7.96], [9.64, 7.35, 0.54], [1.6, 5.59, 7.5], [9.41, 3.93, 0.91], [4.19, 9.28, 9.78], [1.13, 5.59, 1.68], [9.1, 0.57, 7.75], [8.46, 5.42, 10.08], [4.6, 0.53, 3.04], [9.03, 5.53, 3.06], [0.15, 2.34, 10.31], [0.39, 8.49, 6.51], [6.87, 10.52, 4.05], [7.78, 0.16, 0.54], [10.52, 1.98, 6.08], [6.2, 5.61, 5.0], [8.83, 6.73, 6.92], [8.58, 9.55, 9.46], [10.95, 9.11, 3.46], [6.41, 8.53, 8.02], [2.6, 0.17, 8.47], [5.27, 1.0, 0.62], [2.58, 2.16, 4.57], [3.79, 3.13, 2.32], [4.95, 0.27, 6.18], [4.91, 9.36, 1.6], [10.63, 7.1, 9.05], [7.22, 1.79, 3.0], [5.16, 7.72, 3.83], [0.61, 4.85, 10.38], [1.42, 8.23, 1.31], [10.36, 10.16, 0.57], [6.36, 5.98, 8.37], [0.9, 0.03, 5.38], [0.21, 10.34, 8.35], [4.34, 6.94, 0.6], [1.81, 2.77, 7.29], [3.03, 2.37, 11.01], [5.87, 3.47, 10.43], [8.79, 9.47, 6.16], [2.03, 7.79, 10.01], [2.59, 10.63, 0.56], [3.65, 7.38, 7.84], [5.11, 3.05, 4.61], [6.27, 0.7, 9.01], [4.15, 5.13, 6.83], [6.84, 7.75, 10.74], [2.97, 9.64, 6.08], [2.5, 9.94, 3.28]], "Si": [[9.83, 4.72, 4.25], [7.81, 0.88, 4.25], [3.16, 5.82, 7.97], [3.61, 3.24, 3.96]], "Y": [[8.82, 9.19, 3.98], [0.45, 3.39, 1.34], [4.52, 9.88, 4.4], [2.14, 9.13, 8.21], [10.11, 0.45, 9.78], [4.15, 0.57, 9.75], [7.22, 10.43, 7.47], [2.74, 0.9, 6.49], [8.35, 7.35, 9.0], [1.97, 3.31, 9.36], [4.46, 4.63, 0.66], [6.96, 4.03, 3.53]]}}, "density": {"method": "The volume that VASP's r²SCAN+rVV10 gave after the learned potential's quench.", "known_error": "It was 4% from the measured density (root mean square) in 45 oxide glasses and dense films.", "g_per_cm3": 7.49}, "thermal_conductivity": {"method": "Calculated by the harmonic theory of Allen and Feldman, in r²SCAN+rVV10 without spin, by our plane-wave PAW DFT code. That relaxed the cell's atoms again at its volume, to 0.003 eV/Å, and found its force constants by perturbation theory, at 500 eV and Γ. They were interpolated to 4×4×4 wavevectors, with the long-ranged forces of the Born charges. A mode's diffusivity sums its couplings to the others by the heat flux, and we gave that sum's delta function a Gaussian's standard deviation of 1.1 meV, which is four spacings of the lower half of the modes. The modes have Bose–Einstein statistics, and the structure is frozen at every temperature. Anharmonicity, the long free paths of sound waves, any electrons' heat and a film's interfaces are left out.", "known_error": "It usually reads low, and it failed its check on films. For about 55 bulk oxide glasses at room temperature, it gave a median 0.8 of the measured value, and 0.65 to 1.1 for eight in ten. About a quarter of those were measured as diffusivities, which we multiplied by our own heat capacities. For 19 oxide and nitride films the median was 0.8 too, but that range was 0.5 to 1.6, and it predicted the changes between one laboratory's films no better than assuming none. In–Zn and In–Ga–Zn oxides read 0.45 to 0.75, and no oxide of Hf or Zr could be checked. Other temperatures are nearly unchecked, and the cold values can be much lower still, as Si₃N₄'s was at 100 K.", "at_300_k_w_per_m_k": 0.765, "along_x_y_and_z_at_300_k_w_per_m_k": [0.807, 0.757, 0.729], "by_temperature_w_per_m_k": {"100 K": 0.405, "150 K": 0.544, "200 K": 0.644, "250 K": 0.714, "300 K": 0.765, "400 K": 0.827, "500 K": 0.862, "600 K": 0.882}}, "dielectric_response": {"method": "Perturbation theory in r²SCAN+rVV10 by our DFT code, on a shifted 2×2×2 mesh, with the ions' part from the harmonic modes at Γ. One soft mode can dominate that part in a cell.", "known_error": "These weren't themselves checked against measurements. In 356 oxide cells both constants were a median 2% above those of a method in VASP, whose static constant erred by about 25% against measured oxides. That one was 1.6 to 1.8 times too high for five of nine films with much La or Zr, and only 0.4 to 0.6 of the four highest measured constants, those of Nb₂O₅, SrTa₂O₆, LaLuO₃ and a bismuth borate.", "electronic_dielectric_constant": 4.54, "static_dielectric_constant": 19.5, "mean_born_charges_e": {"Hf": 4.71, "N": -2.98, "O": -2.48, "Si": 3.29, "Y": 3.88}}, "run_times": ["r²SCAN+rVV10 relaxation, perturbation theory with a field and Allen–Feldman sums in our DFT code (101 atoms): 871 s on 16 vCPUs (AMD EPYC)."]}